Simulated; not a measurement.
{"formula": "CdSe", "space_group": "P6_3mc", "property": "a dopant's or impurity's charge states, levels and formation energy", "of": {"defect": "K on Cd's site"}, "series": ["Guests on Cd's site in CdSe (P6_3mc)", "K on Cd's site in different crystals"], "results": {"r²SCAN+rVV10": {"method": {"name": "r²SCAN+rVV10 supercell at one k-point, searched from several starting structures in PBEsol, corrected for its size, and set against HSE06's band edges, with the energies of the states that are stable or nearly so from a larger supercell of 96 atoms at four k-points", "program": "VASP 6.6.1 for the supercells and the alignment of the band edges, and our DFT code for the host's permittivities, gap in HSE06 and competing phases, with our own scripts for the search, the relaxations and the size correction", "known_error": "As it's run here, 23 levels of single acceptors were 0.20 eV from measured ones on average, or 48% of their mean depth, and mostly too deep. It gave no value for 1 more, which may be the harder ones. The tests of the method as it's run here weren't blind: the calculation, and our rules for which values count, were refined after results on those cases had been seen, though nothing was fitted to them. With earlier builds and no larger supercell, a blind test missed our pass mark on 15 acceptors, whose depths were 0.20 eV from measured ones on average (75% of the mean depth), and mostly too large. Localised holes have come out as much as 0.8 eV too deep, which for Zn in Ga₂O₃ was 108% of the measured depth. Formation energies were checked only for 8 interstitial 3d metals in Si, and were 0.43 eV (16%) from measured ones on average, and mostly too low.", "formation_energies": "They are VASP's, all shifted by under 0.01 eV, which is our DFT code's difference from it on single points at a charge of −1, each with its own elements. That is because VASP's PAW files here are lighter."}, "values": {"host_band_gap_in_HSE06_eV": 1.58, "stable_charges": [0, -1], "further_charges_may_be_stable": true, "transition_levels": [{"charges": "0/-1", "rests_on": "the carrier's orbital in the distorted cell without it, which avoids self-interaction", "above_valence_band_eV": 0.52, "below_conduction_band_eV": 1.06, "kind": "hole localised at the defect"}], "formation_energy_with_fermi_level_at_valence_band_top_eV": {"+1": 0.92, "0": 0.85, "-1": 1.37}, "formation_energy_with_fermi_level_in_mid_gap_eV": 0.58, "growth_for_these_energies": {"chemical_potentials_from_elements_at_0_K_eV": {"K": 0.0, "Cd": 0.0}}, "unpaired_electrons": {"0": 1, "-1": 0}, "capture_of_a_carrier": {"charge_before": 0, "captures": "electron", "zero_phonon_line_eV": 1.06, "relaxation_energy_eV": 0.28, "mean_phonon_energy_meV": 16, "huang_rhys_factor": 17.1, "classical_barrier_to_nonradiative_capture_eV": 0.56, "emission_peak_if_radiative_eV": 0.79}}, "bader_charges": {"method": "Bader's partition of r²SCAN+rVV10's density in our DFT code, on VASP's structures and spins, in units of e. They are usually much smaller than formal charges.", "by_the_cell's_charge": {"−1": {"guest": 0.78, "atom_that_it_replaces": 0.82, "nearest_neighbours": [{"element": "Se", "count": 4, "mean_charge": -0.9, "in_the_perfect_crystal": -0.82}]}}}, "second_code": {"method": "Our DFT code repeated the stable states in r²SCAN+rVV10 as single points on VASP's structures and spins, with its own PAW files and its own energies of the elements. It then searched each for a lower electronic state, with the spin free and the atoms held. The structures, the band edges, any change in a larger supercell and any hydrogen-like estimate are taken from the first calculation, so those aren't checked. For a localised carrier only the closed shell at its structure was repeated, since its energy is taken from that.", "levels_above_valence_band": {"(0/−1)": {"VASP_eV": 0.52, "dft_eV": 0.52, "difference_as_percent_of_the_gap": -0.2}}, "formation_energy_from_the_elements_in_mid_gap": {"VASP_eV": 0.57, "dft_eV": 0.58, "difference_as_percent": 0.9}, "search_by_charge": {"−1": "It found no state more than 0.05 eV lower."}}}, "HSE06": {"method": {"name": "HSE06 supercell at one k-point, with the atoms relaxed from where r²SCAN+rVV10 left them after a search in PBEsol, and corrected for its size, with r²SCAN+rVV10's changes of energy in a larger supercell of 96 atoms at four k-points", "program": "Our DFT code, after the semilocal runs in VASP 6.6.1, with our own scripts for the search, the relaxations and the size correction", "known_error": "As it's run here, 22 levels of single acceptors were 0.12 eV from measured ones on average, or 29% of their mean depth. It gave no value for 2 more, which may be the harder ones. The tests of the method as it's run here weren't blind: the calculation, and our rules for which values count, were refined after results on those cases had been seen, though nothing was fitted to them. It usually binds a localised hole less deeply than the study in r²SCAN does."}, "values": {"host_band_gap_eV": 1.58, "stable_charges": null, "transition_levels": [{"charges": "+1/-1", "above_valence_band_eV": null, "below_conduction_band_eV": null}]}}, "DD-RSH-CAM": {"method": {"name": "DD-RSH-CAM supercell at one k-point, with the atoms relaxed from where r²SCAN+rVV10 left them after a search in PBEsol, and corrected for its size, with r²SCAN+rVV10's changes of energy in a larger supercell of 96 atoms at four k-points", "program": "Our DFT code, after the semilocal runs in VASP 6.6.1, with our own scripts for the search, the relaxations and the size correction", "known_error": "As it's run here, 20 levels of single acceptors were 0.53 eV from measured ones on average, or 122% of their mean depth, and mostly too deep. We count that as a miss. It gave no value for 4 more, which may be the harder ones. The tests of the method as it's run here weren't blind: the calculation, and our rules for which values count, were refined after results on those cases had been seen, though nothing was fitted to them. Localised holes have come out over 1 eV too deep, which for Li in MgO is over 150% of the measured depth."}, "values": {"host_band_gap_eV": 2.1, "stable_charges": [1, -1], "further_charges_may_be_stable": true, "transition_levels": [{"charges": "+1/-1", "above_valence_band_eV": 0.56, "below_conduction_band_eV": 1.54}]}}}, "formation_energy_from_the_elements_in_mid_gap": {"about": "The guest comes from its element at 0 K, and any atom that it replaces returns to its own, so no compound limits their chemical potentials. The Fermi level is in the middle of HSE06's gap, and each method has its own lowest charge there. The elements have r²SCAN's structures and magnetic orders in each method, but for weak moments and moves worth under 0.05 eV, and any change that r²SCAN found in a larger supercell is added in each. Unless it's noted otherwise, the r²SCAN and rev-vdW-DF2 values are VASP's, shifted by our DFT code's difference from it on single points in r²SCAN. The HSE06 value comes from the same code and supercells as its levels, with no dispersion forces. The rev-vdW-DF2 value comes from single points in VASP on r²SCAN's structures and spins, at each charge within 0.5 eV of the lowest in r²SCAN. HSE06's and rev-vdW-DF2's formation energies haven't been checked against measurements.", "r²SCAN+rVV10": {"program": "VASP, shifted towards our DFT code", "charge": -1, "energy_eV": 0.58}, "HSE06": {"no_value": "It isn't settled in this method."}, "rev-vdW-DF2": {"program": "VASP, shifted towards our DFT code", "charge": -1, "energy_eV": 0.6}, "agreement": {"on_the_sign": "they agree", "spread_eV": 0.02, "spread_as_percent_of_the_mean_size": 3}}, "explaining_quantities": {"about": "These are for the first supercell, and the charges that came out stable, except those whose energy is only an estimate. Each functional relaxes from the last one's structure, and stops once it's predicted to gain under 8 meV more (16 in r²SCAN, after its first step), so distances may be a few hundredths of an Å off its own minimum, or still the last one's. One k-point can split bonds that should be equal, by as much as 6% for a soft centre in a narrow gap, and so a splitting of that size doesn't show a real distortion. A guest's move off its site may be false too. Orbitals are Kohn–Sham ones at the supercell's one k-point, which misses the band edges, and count from that functional's own valence-band top with no correction for the cell's charge, so they aren't transition levels. The nearest atoms needn't all be bonded.", "host_band_edges_on_r²SCAN+rVV10's_structure_with_the_mean_potentials_aligned": {"r²SCAN+rVV10": {"valence_band_top_eV": 0.0, "conduction_band_bottom_eV": 1.07}, "HSE06": {"conduction_band_bottom_eV": 1.3}}, "host_static_permittivity_in_r²SCAN_principal_values": [9.4, 9.4, 9.9], "r²SCAN+rVV10": {"moments_and_shares": "within VASP's atomic spheres", "nearest_atoms_of_the_replaced_atom_Å": {"Se": [2.64, 2.64, 2.64, 2.65]}, "by_charge": {"0": {"nearest_atoms_Å": {"Se": [2.97, 2.98, 2.99, 3.02]}, "guest_off_its_site_Å": 0.6, "largest_move_of_a_host_atom_Å": 0.91, "percent_of_the_trapped_carrier_on_the_guest": 5}, "-1": {"no_atom_moved_in_this_functional": true, "nearest_atoms_Å": {"Se": [3.0, 3.01, 3.02, 3.04]}, "guest_off_its_site_Å": 0.63, "largest_move_of_a_host_atom_Å": 1.0, "the_cell's_moment_μB": 0, "highest_filled_orbital": {"eV": -0.02, "percent_on_the_guest": 2}, "lowest_empty_orbital": {"eV": 2.24, "percent_on_the_guest": 1}}}}, "HSE06": {"moments_and_shares": "Hirshfeld's and Voronoi's, in our DFT code", "nearest_atoms_of_the_replaced_atom_Å": {"Se": [2.64, 2.64, 2.64, 2.65]}, "by_charge": {"+1": {"is_settled": false, "nearest_atoms_Å": {"Se": [3.04, 3.04, 3.1, 3.27, 3.41, 3.62], "Cd": [3.36, 3.43, 3.57, 3.71]}, "guest_off_its_site_Å": 2.07, "largest_move_of_a_host_atom_Å": 1.04, "the_cell's_moment_μB": 0, "highest_filled_orbital": {"eV": -0.15, "percent_on_the_guest": 2}, "lowest_empty_orbital": {"eV": 2.39, "percent_on_the_guest": 1}}, "-1": {"is_settled": false, "no_atom_moved_in_this_functional": true, "nearest_atoms_Å": {"Se": [3.0, 3.01, 3.02, 3.04]}, "guest_off_its_site_Å": 0.63, "largest_move_of_a_host_atom_Å": 1.0, "the_cell's_moment_μB": 0, "highest_filled_orbital": {"eV": -0.06, "percent_on_the_guest": 2}, "lowest_empty_orbital": {"eV": 2.76, "percent_on_the_guest": 1}}}}, "DD-RSH-CAM": {"moments_and_shares": "Hirshfeld's and Voronoi's, in our DFT code", "nearest_atoms_of_the_replaced_atom_Å": {"Se": [2.64, 2.64, 2.64, 2.65]}, "by_charge": {"+1": {"nearest_atoms_Å": {"Se": [3.02, 3.03, 3.08, 3.26, 3.41, 3.61], "Cd": [3.36, 3.43, 3.57, 3.71]}, "guest_off_its_site_Å": 2.07, "largest_move_of_a_host_atom_Å": 1.04, "the_cell's_moment_μB": 0, "highest_filled_orbital": {"eV": -0.13, "percent_on_the_guest": 2}, "lowest_empty_orbital": {"eV": 2.87, "percent_on_the_guest": 1}}, "-1": {"nearest_atoms_Å": {"Se": [2.99, 2.99, 3.0, 3.03]}, "guest_off_its_site_Å": 0.62, "largest_move_of_a_host_atom_Å": 0.97, "the_cell's_moment_μB": 0, "highest_filled_orbital": {"eV": -0.04, "percent_on_the_guest": 3}, "lowest_empty_orbital": {"eV": 3.29, "percent_on_the_guest": 1}}}}}, "structure": {"host": {"relaxed_in": "r²SCAN+rVV10", "relaxed_by": "our DFT code", "cell": {"a": 4.316, "c": 7.043}, "sites": [["Cd", "2b", "1/3", "2/3", 0], ["Se", "2b", "1/3", "2/3", 0.3757]], "starting_structure": "a measured one from the Crystallography Open Database"}, "defect_in_r²SCAN+rVV10": {"supercell_vectors_Å": [[8.633, 0.0, -7.043], [-4.316, 7.476, -7.043], [4.316, 7.476, 7.043]], "the_16_nearest_atoms_from_the_guest_by_charge_Å": {"0": [["Se", -2.48, -1.4, -0.85], ["Se", 2.73, -1.02, -0.61], ["Se", 0.4, 2.9, -0.6], ["Se", 0.43, 0.3, 2.97], ["Se", 0.41, 0.3, -3.94], ["Cd", -1.82, -0.99, -3.45], ["Cd", -1.78, -3.65, 0.42], ["Cd", -4.11, 0.36, 0.33], ["Cd", 2.66, -0.97, -3.19], ["Cd", 0.4, 2.89, -3.19], ["Cd", -1.67, -0.88, 3.89], ["Cd", 2.65, -3.45, 0.28], ["Cd", -1.7, 4.09, 0.33], ["Cd", 2.54, -0.94, 3.84], ["Se", 0.43, -4.65, -0.57], ["Cd", 0.42, 2.75, 3.82]], "-1": [["Se", 0.45, 2.91, -0.6], ["Se", 2.76, -1.0, -0.62], ["Se", -2.51, -1.41, -0.94], ["Se", 0.48, 0.35, 2.98], ["Cd", -1.73, -0.95, -3.37], ["Cd", -1.76, -3.53, 0.34], ["Cd", -3.99, 0.31, 0.3], ["Se", 0.48, 0.34, -3.99], ["Cd", -1.62, -0.87, 3.88], ["Cd", 2.71, -0.96, -3.21], ["Cd", 0.45, 2.91, -3.18], ["Cd", 2.66, -3.43, 0.26], ["Cd", -1.66, 4.07, 0.33], ["Cd", 2.57, -0.91, 3.83], ["Se", 0.45, -4.65, -0.58], ["Se", -3.83, 2.8, -0.56]]}}}, "notes": {"on all the methods": ["Charges from +3 to −1 were calculated, in a supercell of 48 atoms whose images lie 11.1 Å apart. There, at one mean-value k-point, away from Γ, VASP relaxed 46 defect structures with PBEsol, and then, with r²SCAN+rVV10, the best at each charge that the defect held. A relaxation stops, often at its first step in the second functional, once it is predicted to gain under 4 meV more in the first or 8 meV in the second (16 after its first step), and that gain is counted. One that runs out of steps may have up to 50 meV left. The size correction (after Kumagai and Oba) uses a static permittivity of 9.4 to 10.0 by axis. Of the structures in PBEsol, 24 began from random distortions, at charges of +1 and −1, and twelve of these came to no usable end. Where PBEsol left other forms near the best there, the lowest few were relaxed in r²SCAN+rVV10 too. Last, one in PBEsol began from the best structure of a nearby charge. That stage found no clearly lower state that is counted.", "At a charge of +1 at least one starting structure didn't settle, or moved atoms too far out for this cell, and is left out.", "Only the nearest neighbours are listed, so longer bonds may be left out.", "Every value leaves out spin–orbit coupling, which in r²SCAN+rVV10 narrows the host's gap by 0.12 eV (11%).", "The host was relaxed with its symmetry kept. On a coarser k-mesh that both codes took, VASP's gap with the supercell's PAW files differs from our DFT code's in HSE06 by −0.005 eV (−0.3%), and in DD-RSH-CAM by +0.011 eV (+0.5%).", "DD-RSH-CAM's share of exact exchange comes from the electronic permittivity in r²SCAN, and wasn't made self-consistent. Fitted to the screening in the random-phase approximation on r²SCAN's bands, its inverse range is 1.19 Å⁻¹.", "The search can still miss a lower structure. In 91 settled defects of a random sample, twelve further random starting structures at each charge that they held lowered the least energy at some Fermi level by over 0.1 eV in 11, in r²SCAN's first supercell. The median of those falls was 0.4 eV (17% of the gap), and the largest 1.9 eV. Counting unstable charges too, 27 of 424 states fell by over 0.1 eV. This record's values include no such further random structures.", "To scale any error here, 0.1 eV is 6.3% of this crystal's gap in HSE06. The tests and other runs of ours that the methods' notes cite mostly used earlier builds of the programs."], "on r²SCAN+rVV10": ["Aligned by the mean electrostatic potential, HSE06's valence-band top lies 0.29 eV below r²SCAN+rVV10's, and its conduction-band bottom 0.22 eV above r²SCAN+rVV10's, whose gap is 1.07 eV with the supercell's settings. Unless it is said below, a deep level stays put while those edges move, so its depth changes by that edge's shift.", "With r²SCAN+rVV10, VASP also relaxed the states that are stable or nearly so in a larger supercell, of 96 atoms whose images lie 14.1 Å apart, and corrected them likewise. That changed their energies by −0.03 eV at +1, −0.01 eV at 0 with the hole trapped and +0.02 eV at −1. In that cell they and the perfect crystal were last relaxed with four k-points in place of one, which by itself changed their energies by up to 0.01 eV, except that a state with a trapped or a widely spread carrier kept one, and takes that change from a state without it. The results include those changes, while the structures and the relaxation that follows a capture are the first cell's. Any other charge takes the change of the nearest one that was repeated without a trapped carrier. Counting from the valence-band top, the first cell alone gave (0/−1) at 0.49 eV.", "At the level (0/−1) the hole is localised on a single Se (one with 3 Cd and 1 K neighbours). Its energy is taken from the orbital that it empties, in the distorted cell with that orbital filled, since r²SCAN would spread it out, and moves with the valence-band top from r²SCAN to HSE06. It isn't known whether the defect can turn positive, since no starting structure put a second hole into the first one's distortion.", "At a charge of −1, it has 4 Se at 3.00 to 3.04 Å, where Cd had 4 Se at 2.64 Å, and lies 0.6 Å off the site, and one Se atom has moved 1.0 Å away from the defect's site. At a charge of 0 the defect has the localised hole. 59% of its orbital is on one Se, with 8% on another Se nearby. The first Se's 3 bonds to Cd, of 2.59 Å, lengthen by between 0.08 and 0.12 Å, and its bond to K, of 3.02 Å, shortens by 0.05 Å.", "At a charge of +1 it or the atoms near it can rearrange, but the best such structure that was found misses being stable by 0.07 eV where it comes nearest: it has 6 Se at 3.01 to 3.61 Å and 3 Cd at 3.36 to 3.57 Å, where Cd had 4 Se at 2.64 Å (of which 1 Se is now 3.91 Å away), and lies 2.1 Å off the site, and 3 Se atoms have moved 0.8 to 1.0 Å off their sites, and two Se have formed a bond of 2.40 Å.", "At a charge of 0 the defect can capture an electron from the conduction-band bottom, which frees 1.06 eV. The atoms then move, by 3.6 amu^½ Å in mass-weighted distance, and give 0.28 eV to phonons, so the emission peaks at 0.79 eV. Of that relaxation, 0.10 eV is the correction for the cell's size, mostly for the ions' polarisation beyond it. The motion and its forces are only those within the cell. By the forces that set off that motion, the phonons' mean energy is 16 meV, and so the Huang–Rhys factor is 17. That makes the band 0.16 eV wide at half its height in the cold, and 0.29 eV at 300 K. The two states' parabolas cross 0.56 eV up, which is the classical barrier to capture without light. Any error in HSE06's gap passes into these energies. Stiff modes rule the phonons' mean energy, so the Huang–Rhys factor is a lower bound. In our tests of an earlier version of this method in GaN, emission peaks were 0.15 to 0.9 eV too low, or 4 to 26% of its gap. This capture's relaxation rests on one k-point in the first supercell, and has no usable check on more. ", "The supercell's shape and volume were held, and the strain around this K reaches its images, so the formation energies may be too high or too low.", "The formation energies count from the elements at 0 K, and not from a real growth, since a compound that limits that is held out so that predictions can be checked on it. So they don't tell how readily the defect forms, and may be below zero."], "on HSE06": ["Our DFT code then relaxed the perfect cell and three of the defect's structures in HSE06, on the same lattice but without dispersion forces. The perfect cell's atoms hardly moved. The valence-band top and the gap of 1.58 eV are HSE06's by our DFT code for the crystal's own cell, whose atoms were relaxed likewise, but on a k-mesh and with its symmetry kept. That hardly changed the gap.", "At each structure's end our DFT code searched for a lower electronic state, with the net spin free. The atoms were held in that search, so it can miss a state that is lower only once they have moved. For the states that count it found none more than 0.03 eV lower.", "With r²SCAN+rVV10, VASP also relaxed the states that are stable or nearly so in a larger supercell, of 96 atoms whose images lie 14.1 Å apart, and corrected them likewise. That changed their energies by −0.03 eV at +1, −0.01 eV at 0 and +0.02 eV at −1. In that cell they and the perfect crystal were last relaxed with four k-points in place of one, which by itself changed their energies by up to 0.01 eV, except that a state with a trapped or a widely spread carrier kept one, and takes that change from a state without it. HSE06 wasn't run in that cell, and its energies at those charges are given the same changes. Any other charge takes the change of the nearest one that was repeated without a trapped carrier. Where its own hole is spread and not trapped, that state takes the change of the one without it.", "As the Fermi level rises through the gap, the defect's charge seems to go from +1 to −1. (+1/−1) isn't settled: at a charge of 0, the study in r²SCAN, with self-interaction taken out, traps its hole, and the hybrid binds it less than that study does, and by under 0.6 eV if at all, starting from a structure from that study. Whatever that state's energy, the charges +1 and −1 cross 0.30 eV above the valence-band top and 1.28 eV below the conduction-band bottom, so the acceptor level is at least that deep. The charge of +1 may not be stable at all, since the state at a charge of 0 may lie lower.", "Counting from the valence-band top, the study from r²SCAN+rVV10's energies, in the same gap, has (0/−1) at 0.52 eV. That study's energy at a charge of 0 isn't plain r²SCAN's, whose self-interaction tends to spread a carrier. The trapped hole's energy is taken from its orbital, as calculated in the same structure without that carrier.", "At a charge of −1, it has 4 Se at 3.00 to 3.04 Å, where Cd had 4 Se at 2.64 Å, and lies 0.6 Å off the site, and one Se atom has moved 1.0 Å away from the defect's site. At a charge of +1, it has 6 Se at 3.04 to 3.62 Å and 3 Cd at 3.36 to 3.57 Å, where Cd had 4 Se at 2.64 Å (of which 1 Se is now 3.94 Å away), and lies 2.1 Å off the site, and 3 Se atoms have moved 0.8 to 1.0 Å off their sites, and two Se have formed a bond of 2.37 Å.", "The defect's own relaxation in HSE06 gained 0.02 eV at +1 and 0.00 eV at −1. With self-interaction taken out, the study in r²SCAN traps a hole 0.52 eV from the valence-band top, at a charge of 0. Methods can differ by half an eV or more on such a carrier, even on one structure.", "These further numbers aren't settled. A state at a charge of 0 isn't counted, since a carrier is bound less than in r²SCAN with its self-interaction taken out. If it is counted, then by HSE06's own states, at +1, 0 and −1, the metastable (0/−1) lies 0.21 eV above the valence-band top. The energy of so spread a hole depends on the cell. At its one k-point, the perfect crystal's highest filled level lies 0.19 eV below the valence-band top, and the hole gains up to 0.10 eV by exchange with itself.", "No starting structure put a second hole into the first one's distortion, so a state with two may lie lower than any here, which would deepen its level or add one.", "At a charge of +1 it has moved so far that it is really an interstitial beside a vacancy.", "This K has no valence electron left to give once the defect's charge is −1, so at +1 the further holes are on the host's atoms."], "on DD-RSH-CAM": ["Our DFT code then relaxed the perfect cell and three of the defect's structures in DD-RSH-CAM, on the same lattice but without dispersion forces. The perfect cell's atoms hardly moved. The valence-band top and the gap of 2.10 eV are DD-RSH-CAM's by our DFT code for the crystal's own cell, whose atoms were relaxed likewise, but on a k-mesh and with its symmetry kept. That hardly changed the gap. DD-RSH-CAM's share of exact exchange falls from 100% at short range to 16% at long range, which is the inverse of the crystal's electronic permittivity, and is half way between at 0.4 Å.", "At each structure's end our DFT code searched for a lower electronic state, with the net spin free. The atoms were held in that search, so it can miss a state that is lower only once they have moved. For the states that count it found none more than 0.03 eV lower.", "With r²SCAN+rVV10, VASP also relaxed the states that are stable or nearly so in a larger supercell, of 96 atoms whose images lie 14.1 Å apart, and corrected them likewise. That changed their energies by −0.03 eV at +1, −0.01 eV at 0 and +0.02 eV at −1. In that cell they and the perfect crystal were last relaxed with four k-points in place of one, which by itself changed their energies by up to 0.01 eV, except that a state with a trapped or a widely spread carrier kept one, and takes that change from a state without it. DD-RSH-CAM wasn't run in that cell, and its energies at those charges are given the same changes. Any other charge takes the change of the nearest one that was repeated without a trapped carrier. Where its own hole is spread and not trapped, that state takes the change of the one without it.", "As the Fermi level rises through the gap, the defect's charge goes from +1 to −1. (+1/−1) lies 0.56 eV above the valence-band top and 1.54 eV below the conduction-band bottom. It takes more than one electron at once, but there the charge 0 lies 0.10 eV higher, so near that a negative U isn't shown.", "Counting from the valence-band top, the study from r²SCAN+rVV10's energies, in HSE06's gap of 1.6 eV, has (0/−1) at 0.52 eV. That puts (0/−1) 1.06 eV below HSE06's conduction-band bottom. That study's energy at a charge of 0 isn't plain r²SCAN's, whose self-interaction tends to spread a carrier. The trapped hole's energy is taken from its orbital, as calculated in the same structure without that carrier.", "At a charge of −1, it has 4 Se at 2.99 to 3.03 Å, where Cd had 4 Se at 2.64 Å, and lies 0.6 Å off the site, and one Se atom has moved 1.0 Å away from the defect's site. At a charge of +1, it has 6 Se at 3.02 to 3.61 Å and 3 Cd at 3.36 to 3.57 Å, where Cd had 4 Se at 2.64 Å (of which 1 Se is now 3.92 Å away), and lies 2.1 Å off the site, and 3 Se atoms have moved 0.8 to 1.0 Å off their sites, and two Se have formed a bond of 2.36 Å.", "The defect's own relaxation in DD-RSH-CAM gained 0.02 eV at +1, 0.01 eV at 0 and 0.01 eV at −1. With self-interaction taken out, the study in r²SCAN traps a hole 0.52 eV from the valence-band top, at a charge of 0. Methods can differ by half an eV or more on such a carrier, even on one structure.", "The following capture's numbers are only for information, and aren't settled, since one of its two states isn't counted as stable. At a charge of 0 the defect can capture an electron from the conduction-band bottom, which frees 1.64 eV. Its luminescence isn't settled, since a carrier has a wide orbital, which in so small a cell gains too much by exchange with itself, so these numbers are only for information. The atoms then move, by 3.9 amu^½ Å in mass-weighted distance, and give 0.29 eV to phonons, so the emission peaks at 1.35 eV. Of that relaxation, 0.08 eV is the correction for the cell's size, mostly for the ions' polarisation beyond it. The motion and its forces are only those within the cell. By the forces that set off that motion, the phonons' mean energy is 18 meV, and so the Huang–Rhys factor is 17. That makes the band 0.17 eV wide at half its height in the cold, and 0.29 eV at 300 K. The two states' parabolas cross 1.6 eV up, which is the classical barrier to capture without light. Any error in DD-RSH-CAM's gap passes into these energies. This capture is at the level (0/−1), 0.46 eV above the valence-band top and 1.64 eV below the conduction-band bottom. That isn't among the levels above, since the state at a charge of 0 misses being stable by 0.10 eV where it comes nearest. In that state, with one unpaired electron and 60% of the atoms' spin on one Se, it has 4 Se at 2.98 to 3.03 Å, where Cd had 4 Se at 2.64 Å, and lies 0.6 Å off the site, and one Se atom has moved 1.0 Å away from the defect's site.", "No starting structure put a second hole into the first one's distortion, so a state with two may lie lower than any here, which would deepen its level or add one.", "At a charge of +1 it has moved so far that it is really an interstitial beside a vacancy.", "This K has no valence electron left to give once the defect's charge is −1, so at +1 the further holes are on the host's atoms."]}, "run_times": ["HSE06 single point, with a search for lower states, in our DFT code (48 atoms): 189 s on 8 vCPUs (AMD EPYC).", "HSE06 relaxation, with a search for lower states, in our DFT code, 4 runs (48 atoms): 92 to 529 s each on 8 vCPUs (AMD EPYC, Intel Xeon).", "HSE06 band edges of the host in our DFT code (4 atoms): 6 s on 16 vCPUs (AMD EPYC).", "HSE06 relaxation of the host's own cell in our DFT code (4 atoms): 55 s on 8 vCPUs (Intel Xeon).", "DD-RSH-CAM single point, with a search for lower states, in our DFT code, 2 runs (48 atoms): 120 to 236 s each on 8 vCPUs (AMD EPYC).", "DD-RSH-CAM relaxation, with a search for lower states, in our DFT code, 4 runs (48 atoms): 107 to 865 s each on 8 vCPUs (AMD EPYC, Intel Xeon).", "DD-RSH-CAM band edges of the host in our DFT code (4 atoms): 9 s on 16 vCPUs (AMD EPYC).", "DD-RSH-CAM relaxation of the host's own cell in our DFT code (4 atoms): 51 s on 8 vCPUs (Intel Xeon).", "HSE06 single point of a reference in our DFT code, 2 runs (1 to 2 atoms): 9 to 17 s each on 8 vCPUs (AMD EPYC).", "r²SCAN+rVV10 single point, with a search for lower states, in our DFT code, 3 runs (48 atoms): 43 to 76 s each on 8 vCPUs (AMD EPYC, Intel Xeon).", "r²SCAN+rVV10 single point of a reference in our DFT code, 2 runs (1 to 2 atoms): 4 to 5 s each on 8 vCPUs (AMD EPYC)."]}